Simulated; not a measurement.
{"step": "cyclo[C(CHCH3)CHCHCHCH]* → cyclo[C(CHCH3)CCHCHCH]* + H*", "face": "NiSi(111)", "about": "Part of a network of reactions for the thermal atomic layer deposition of NiSi on itself. The slab was cut from the crystal at rev-vdW-DF2's lattice (a = 5.156, b = 3.364, c = 5.600 Å), and is 8.2 Å thick, with its lowest 57% of atoms held and Ni and Si outermost. In rev-vdW-DF2 it had the lowest surface energy, by only 1 to 3%, of 39 endings of 9 low-index faces that aren't polar, each in its smallest cell, at chemical potentials midway between those of the film's equilibria with its two neighbouring solids. In rev-vdW-DF2's tests of this slab with Cl, CO and an adatom, a finer k-mesh than the energies' moved an energy of adsorption by up to 0.01 eV (0.8%), a wider cell (where the site was the same) by 0.009 eV (0.7%), and more held layers by 0.03 eV (2.3%), where the percentages are of those energies' mean size.", "method": "Plane-wave PAW DFT in our DFT code. rev-vdW-DF2 made the structures and vibrations, from starts that learned potentials proposed, and r²SCAN+rVV10, optB88-vdW and RPBE are single points on those structures. optB88-vdW is close kin to rev-vdW-DF2, so their agreement shows little, and RPBE has no dispersion, so it binds large fragments too weakly. A star marks what is adsorbed. Each fragment is alone in its cell on a clean face, where a film that grows is crowded and rough. Energies are electronic, with no zero-point energy unless they say so. The slab is Ni42Si48, with its lowest 51 atoms held, in a cell of 1.16 nm² by 25 Å, with a dipole correction. Its k-mesh is 2×2 shifted for structures and 3×3 shifted for energies, which are extrapolated from a Gaussian smearing of 0.2 eV. Each energy had a search for lower electronic states. rev-vdW-DF2's also tested for a magnet, and the other methods have spin only where it found one. Wavenumbers are with the slab held still, so by the reduced mass the stretch of a bond to one of its atoms is too low, by up to about half where that atom is much the lighter. Reactants and products are each at their lowest found, and apart, from runs that aren't among those timed here. Free molecules and solids were relaxed in rev-vdW-DF2 too, in cells and meshes of their own, and each method has one cutoff for them and the slab. Atoms count as bonded within 1.22 times the sum of their covalent radii plus 0.1 Å, and hollows of different stacking aren't told apart.", "search": "The learned potential PET-MAD began 18 scans and 40 guesses with the bonds half made, and refined the lowest, which it also tried at 24 other places. Another learned potential climbed from 32 copies of the lowest tops. DFT tried 3 of the lowest paths, and a lower one may exist. Moves between sites and conformers are taken to be faster than the step. One calculator jumped between all these structures, which is the likely cause of any warning on its trajectory's energy.", "known_errors": ["Against 15 barriers of small molecules on Ru, Rh, Ir and NiAl, derived from measurements (three are those of functionals that match molecular beams, one of them RPBE), the mean absolute error was 0.41 eV (46% of the mean size) in rev-vdW-DF2, 0.50 (55%) in r²SCAN+rVV10, 0.35 (39%) in optB88-vdW and 0.16 (18%) in RPBE. On average rev-vdW-DF2 put the 7 from the gas 0.56 eV (77%) too low, the 5 splittings on the surface 0.29 eV (31%) too low and the 3 recombinations 0.28 eV (22%) too high. In rev-vdW-DF2, 29 differences between them of over 0.2 eV (0.87 on average) were 58% off, and 86% had the right sign. So rev-vdW-DF2 missed our pass mark (0.2 eV and 25%, with differences under 50% off and 85% right in sign). RPBE met it. Trends between faces are barely tested. No measured case had a halogen, a precursor or a large ligand, or was on Mo or a silicide.", "A random 162 steps were searched again on PET-MAD alone, about three times as hard and from another seed. In rev-vdW-DF2 its top was over 0.1 eV lower (about 14% of a typical barrier) in 24, and that much higher in 11. Only 10 of the lower ones were converged saddles that lead to the products, and those were at most 0.5 eV lower.", "As a test of the program alone, VASP made r²SCAN+rVV10 single points on the same structures for 1099 steps of smaller fragments without spin. Its barriers differed from our DFT code's by a mean 0.004 eV (0.6% of their mean size), and by at most 0.03."], "outcome": "The top is a saddle that was converged on DFT's forces, with a negative curvature along its mode. DFT relaxations from its two sides gave the structures before and after it. Those could stop at 0.05 eV/Å, so either may be a shelf and no true minimum.", "top_above_the_reactants_eV": {"rev-vdW-DF2": 1.6, "r²SCAN+rVV10": 1.52, "optB88-vdW": 1.83, "RPBE": 1.85, "range": "0.33 eV, 19% of their mean size (0.31 eV without RPBE)"}, "top_above_the_free_molecule_eV": {"rev-vdW-DF2": -0.78, "r²SCAN+rVV10": -1.19, "optB88-vdW": -0.52, "RPBE": 0.89, "range": "2.08 eV, 246% of their mean size (0.67 eV without RPBE)", "signs": "differ, but only by RPBE's"}, "reaction_energy_eV": {"rev-vdW-DF2": -0.25, "r²SCAN+rVV10": -0.4, "optB88-vdW": -0.24, "RPBE": -0.21, "range": "0.19 eV, 69% of their mean size (0.16 eV without RPBE)", "signs": "agree"}, "rates": {"about": "By transition-state theory, at kT/h over the highest in free energy of the top and the two sides, with no tunnelling, diffusion or count of equivalent paths. Where two fragments meet, a constant is per site, and is to be multiplied by both coverages. The adsorbate's atoms vibrate harmonically on a rigid slab, with imaginary modes and those under 50 cm⁻¹ raised to that, which understates the entropy of what is loosely bound.", "°C": [200, 300, 400], "forward": {"rev-vdW-DF2_zero_point_change_to_the_top_eV": -0.18, "rev-vdW-DF2_prefactor_over_the_top_at_300_°C_per_s": "6.4e+11", "log10_rate_constant_per_s": {"rev-vdW-DF2": [-3.3, -0.7, 1.2], "r²SCAN+rVV10": [-2.5, 0.0, 1.8], "optB88-vdW": [-5.8, -2.7, -0.5], "RPBE": [-6.0, -2.9, -0.7], "range": [3.5, 2.9, 2.5], "range_without_RPBE": [3.3, 2.7, 2.3]}}, "backward": {"rev-vdW-DF2_zero_point_change_to_the_top_eV": -0.06, "rev-vdW-DF2_prefactor_over_the_top_at_300_°C_per_s": "1.7e+12", "log10_rate_constant_per_s": {"rev-vdW-DF2": [-6.9, -3.5, -1.2], "r²SCAN+rVV10": [-7.7, -4.2, -1.7], "optB88-vdW": [-9.2, -5.5, -2.8], "RPBE": [-9.0, -5.3, -2.7], "range": [2.3, 2.0, 1.6], "range_without_RPBE": [2.3, 2.0, 1.6]}}, "from_the_gas": {"about": "Of an ideal gas that is trapped at every collision, and then either leaves or takes this step, on 15 sites a nm².", "collisions_per_site_and_s_at_10_Pa": [8400.0, 7600.0, 7100.0], "log10_chance_per_collision": {"rev-vdW-DF2": [0.0, -0.1, -0.5], "r²SCAN+rVV10": [0.0, 0.0, 0.0], "optB88-vdW": [-0.5, -1.5, -2.2], "RPBE": [-15.4, -13.9, -12.8], "range": [15.4, 13.9, 12.8], "range_without_RPBE": [0.5, 1.5, 2.2]}}}, "in_rev-vdW-DF2": {"apart": {"cyclo[C(CHCH3)CHCHCHCH]*": "C to 1 Si (×2)", "cyclo[C(CHCH3)CCHCHCH]*": "C to 1 Si (×2); C to 1 Ni; C to 1 Ni and 1 Si", "H*": "H to 1 Si"}, "along_the_path": {"before": {"eV_against_the_top_on_the_structures_mesh": -1.54, "parting_C8–H9_Å": 1.09, "bonded": "C to 1 Si (×4); C to 1 Ni (×2)"}, "top": {"eV_against_the_top_on_the_structures_mesh": 0.0, "parting_C8–H9_Å": 1.92, "bonded": "C to 1 Si (×4); C to 1 Ni; C to 2 Ni; H to 1 Ni"}, "after": {"eV_against_the_top_on_the_structures_mesh": -1.03, "parting_C8–H9_Å": 4.31, "bonded": "C to 1 Si (×4); C to 1 Ni; C to 2 Ni; H to 1 Si"}}, "at_the_top": {"bonds_to_the_slab_Å": {"C5–Si(s)": [1.95], "C7–Ni(s)": [2.11], "C8–Ni(s)": [1.96, 2.04], "H9–Ni(s)": [1.5], "C10–Si(s)": [1.92], "C12–Si(s)": [1.95], "C14–Si(s)": [1.99]}, "own_bonds_Å": {"C1–C5": 1.52, "C5–C7": 1.51, "C7–C8": 1.42, "C8–C10": 1.51, "C10–C12": 1.55, "C7–C14": 1.53, "C12–C14": 1.55}, "bader_charge_e": -2.55, "bader_charges_e": {"C1": 0.03, "C5": -0.53, "C7": -0.11, "C8": -0.26, "C10": -0.59, "C12": -0.59, "C14": -0.52}, "work_function_eV": {"clean": 4.92, "with_it": 4.27}, "d_band_centre_of_the_bonded_atoms_when_clean_eV": -1.96, "largest_move_of_a_slab_atom_Å": 1.16, "wavenumbers_cm-1": "712i 103 158 229 250 268 319 369 407 433 441 475 539 582 611 629 727 825 902 922 937 968 987 993 1009 1051 1063 1078 1122 1136 1200 1217 1255 1329 1356 1437 1439 1818 2920 2925 2925 2939 2955 2990 3010", "structure_Å": "C1 0.00 0.00 2.97; H2 -1.07 -0.19 3.16; H3 0.49 -0.98 2.83; H4 0.43 0.48 3.86; C5 0.15 0.89 1.74; H6 -0.46 1.80 1.83; C7 1.57 1.28 1.37; C8 2.16 2.52 1.03; H9 1.64 4.31 1.49; C10 3.66 2.46 1.15; H11 4.04 3.05 1.99; C12 4.01 0.95 1.23; H13 4.63 0.76 2.13; C14 2.66 0.21 1.35; H15 2.63 -0.50 2.20; Si(s) -0.23 0.17 -0.04; Ni(s) 1.38 1.71 -0.68; Ni(s) 1.70 4.13 0.00; Si(s) 3.98 3.37 -0.51; Si(s) 5.14 0.38 -0.25; Si(s) 2.19 -0.72 -0.34"}}, "notes": ["No barrier was sought between the gas and its adsorbed state."], "notes_on_the_results": {"doubts": ["The top moves an atom of the slab by 1.16 Å, so it doesn't simply lie on the face as that was cut."]}, "run_times": ["a search for a fragment's poses with the learned potential PET-MAD (105 atoms): 908 s on 16 vCPUs (AMD EPYC).", "a search for a step's saddles with the learned potential PET-MAD (105 atoms): 1,244 s on 16 vCPUs (AMD EPYC).", "rev-vdW-DF2 search for a saddle and its ends in our DFT code, with the learned potential PET-MAD choosing the steps (105 atoms): 860 s on 16 vCPUs (AMD EPYC).", "rev-vdW-DF2 relaxation of a slab in our DFT code (90 atoms): 40 s on 16 vCPUs (AMD EPYC).", "rev-vdW-DF2 single point on a slab in our DFT code, with a search for lower electronic states, 3 runs (90 to 105 atoms): 27 to 402 s each on 16 vCPUs (AMD EPYC).", "r²SCAN+rVV10 single point on a slab in our DFT code, with a search for lower electronic states, 2 runs (90 to 105 atoms): 126 to 277 s each on 16 vCPUs (AMD EPYC).", "optB88-vdW single point on a slab in our DFT code, with a search for lower electronic states, 2 runs (90 to 105 atoms): 44 to 71 s each on 16 vCPUs (AMD EPYC).", "RPBE single point on a slab in our DFT code, with a search for lower electronic states, 2 runs (90 to 105 atoms): 29 to 68 s each on 16 vCPUs (AMD EPYC).", "searches for saddles and their ends with a learned potential, and not DFT (105 atoms): 11 s on one shared H100.", "rev-vdW-DF2 force constants of an adsorbate by finite differences in our DFT code, 3 runs (105 atoms): 610 to 863 s each on 16 vCPUs (AMD EPYC)."]}